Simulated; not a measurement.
{"formula": "CsNaBr2", "space_group": "P4/nmm", "property": "effective masses", "method": {"name": "r²SCAN+rVV10 without spin–orbit coupling or phonons, as the bare bands' conductivity masses, averaged over each edge's carriers at 300 K", "program": "The DFT code and BoltzTraP2 26.3.1", "known_error": "In our tests against HSE06 with spin–orbit coupling, r²SCAN's mean masses were 8% off for the electrons of 12 semiconductors and 13% off for the holes of nine, which were mostly too light."}, "notes": ["A carrier's mass is the harmonic mean over directions.", "The distance to the next band is the least at one k-point, among the states within 0.1 eV of the edge.", "Spin–orbit coupling splits a degenerate valence top, and can make the holes' density-of-states mass lighter.", "Values are capped at 50 mₑ. A heavier mass is only rough, and the interpolation's noise can make it far too light.", "The remaining notes are on the crystal's structure and ground state.", "The gap of a halide in r²SCAN+rVV10 is typically 25 to 35% too narrow, by our tests."], "caution": "Some of these results are doubtful; see the notes after them.", "values": {"electron_mass_mₑ": 0.37, "electron_density_of_states_mass_mₑ": 0.36, "effective_density_of_conduction_states_at_300_K_per_cm3": 5.5e+18, "conduction_bottom_at": "Γ", "distance_to_the_next_conduction_band_eV": 0.86, "hole_mass_mₑ": 1.4, "hole_masses_by_direction_mₑ": {"in the ab plane": 0.96, "along c": "over 50"}, "hole_density_of_states_mass_mₑ": 7.2, "effective_density_of_valence_states_at_300_K_per_cm3": 4.8e+20, "valence_top_at": "A", "distance_to_the_next_valence_band_eV": 0.0}, "structure": {"origin_choice": 2, "cell": {"a": 5.36, "c": 10.301}, "sites": [["Cs", "2c", 0.25, 0.25, 0.3033], ["Na", "2c", 0.25, 0.25, 0.9112], ["Br", "2a", 0.75, 0.25, 0], ["Br", "2c", 0.25, 0.25, 0.6454]], "relaxed_in": "r²SCAN+rVV10", "starting_structure": "a calculated one from the Alexandria database"}, "ground_state": {"method": "r²SCAN+rVV10", "program": "dft", "energy_above_hull_meV_per_atom": 55, "magnetic_order": "none"}, "notes_on_the_results": {"notes": ["Holes, whose edge lies at A: 0.96 mₑ in the ab plane and 53 along c, with a harmonic mean of 1.43. Their density-of-states mass, with all bands and valleys, is 7.16 mₑ. Two bands meet at the edge, to within 5 meV.", "HSE06 puts the valence top at M, so the holes' masses may differ from these.", "With spin–orbit coupling the valence top is at Γ, so the holes' masses may differ from these."]}, "run_times": {"this_property": ["r²SCAN+rVV10 single point with band energies, 2 runs (8 atoms, 36 k-points): 6 s (bands at 1 k-point) and 12 s (bands at 30 k-points) on 4 vCPUs (Intel Xeon).", "r²SCAN+rVV10 single point with band energies, 5 runs (8 atoms, 36 k-points): from 7 s (bands at 165 k-points) to 9 s (bands at 249 k-points) on 16 vCPUs, summing to 37 s.", "BoltzTraP2, band interpolation and Boltzmann transport (8 atoms, 9 bands, 647 irreducible k-points): 14 s on 4 vCPUs (Intel Xeon).", "Together these used 12 vCPU-minutes."]}}